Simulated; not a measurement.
{"formula": "MnVWO6", "space_group": "P-1", "property": "relaxed structure and formation energy", "method": {"name": "r²SCAN+U (U = 1.7 eV on Mn, 1 eV on V and 3 eV on W)", "program": "dft", "known_error": "On oxides and halides with a U in our tests, it missed measured formation enthalpies by 0.03 eV per atom and volumes by 1% on average. Its competing phases and elements may have used any of our builds. Put on one zero, their energies agreed within 0.13 meV per atom in nine of ten, but about one magnetic run in fifty ended in another state."}, "notes": ["A learned potential took the relaxation's first steps, and DFT finished it. No distortion of lower symmetry was looked for, except any that an order of spins or orbitals brings, so the crystal may be unstable against one.", "The values with spin–orbit coupling rest on a further run, with no atom moved and the spins started along c. All the others leave it out.", "The hull is built from a list of measured and predicted phases of these elements, in the same method. Most of those were relaxed by a learned potential and then loosely by DFT, which in a few left the potential's cell as it was.", "The energies of the metals with a U, and of O₂, F₂ and Cl₂, each have a shift that is fitted to measured formation enthalpies.", "A label such as Mn1 counts that element's sites, in the structure's order.", "The formation energy is relative to Mn's fitted energy, V's fitted energy, W's fitted energy and O₂'s fitted energy.", "Our list of phases has no other structure of this formula, so none was compared.", "Its gap is called direct or indirect in the zone of the magnetic cell, which is twice as large as the crystal's primitive cell and folds its bands.", "The formation energy isn't corrected for spin–orbit coupling.", "In our tests on oxides, the gap in r²SCAN with a U missed measured ones by 0.5 eV on average, and was about as often too wide as too narrow.", "r²SCAN+U can choose the wrong magnetic order, or give one to a crystal that really has none.", "With a U, an order of the d orbitals can distort a crystal far more than it really does."], "caution": "Some of these results are doubtful; see the notes after them.", "values": {"formation_energy_eV_per_atom": -2.26, "energy_above_hull_meV_per_atom": 65, "band_gap_eV": 1.31, "gap_is_direct": false, "least_direct_gap_eV": 1.37, "density_g_per_cm3": 6.33, "volume_Å3_per_atom": 11.25, "magnetic_order": "antiferromagnetic", "kind_of_order_is_decided_in_this_method": true, "net_moment_μB_per_formula_unit": 0.0, "band_gap_with_spin_orbit_eV": 1.3, "dimensions_of_bonding": 3, "is_polar": false, "nearest_neighbours_Å": {"V–O": 1.76, "W–O": 1.84, "Mn–O": 2.16}, "neighbours": {"Mn1 and Mn2": "6 O at 2.16 to 2.23 Å [MnO₆ octahedron]", "V": "6 O at 1.76 to 2.05 Å [VO₆ octahedron, uneven bonds, angles 79 to 101°]", "W": "6 O at 1.84 to 2.09 Å [WO₆ octahedron, uneven bonds, angles 79 to 99°]", "O1, O3, O4, O5 and O6": "1 W at 1.84 to 1.97 Å, 1 V at 1.89 to 2.05 Å and 1 Mn at 2.16 to 2.21 Å", "O2": "1 V at 1.76 Å, 1 W at 2.09 Å and 1 Mn at 2.23 Å"}, "shortest_distances_of_other_pairs_Å": {"V–W": 2.87, "Mn–V": 3.55, "Mn–W": 3.59}, "lowest_mixture_of_other_formulas": [{"formula": "MnWO4", "space_group": "P2/c", "share_of_atoms": 0.667, "formation_energy_eV_per_atom": -2.255, "structure_is_from": "the Materials Project"}, {"formula": "VO2", "space_group": "P2_1/c", "share_of_atoms": 0.333, "formation_energy_eV_per_atom": -2.465, "structure_is_from": "our own calculations"}], "energy_above_that_mixture_meV_per_atom": 65}, "structure": {"cell": {"a": 4.98, "b": 5.038, "c": 9.235, "alpha": 90.3, "beta": 90.58, "gamma": 119.05}, "sites": [["Mn", "1a", 0, 0, 0], ["Mn", "1b", 0, 0, 0.5], ["V", "2i", 0.3302, 0.6701, 0.2309], ["W", "2i", 0.3432, 0.6807, 0.7356], ["O", "2i", 0.0027, 0.3516, 0.3613], ["O", "2i", 0.0076, 0.6412, 0.1377], ["O", "2i", 0.3479, 0.9972, 0.8639], ["O", "2i", 0.355, 0.3594, 0.6387], ["O", "2i", 0.3608, 0.0007, 0.3667], ["O", "2i", 0.3688, 0.3503, 0.1339]], "relaxed_in": "r²SCAN+U (U = 1.7 eV on Mn, 1 eV on V and 3 eV on W)", "before_relaxation": {"source": "a calculated one from the Alexandria database", "space_group": "P-31c", "cell": {"a": 5.113, "c": 9.316}, "sites": [["Mn", "2b", 0, 0, 0], ["V", "2c", "1/3", "2/3", 0.25], ["W", "2d", "2/3", "1/3", 0.25], ["O", "12i", 0.0028, 0.3578, 0.6357]]}}, "notes_on_the_results": {"notes": ["The crystal's relaxation began in space group P-31c with 18 atoms in the primitive cell, and didn't keep that symmetry.", "Through its 6 O, each Mn shares corners with 6 V and 6 W. Through its 6 O, V shares edges with 3 W, and corners with 6 Mn. Through its 6 O, W shares edges with 3 V, and corners with 6 Mn.", "Occupations of the d shells' natural orbitals, out of 1 for each spin, with U = 1.7 eV on Mn and 1 eV on V and 3 eV on W: Mn2, majority 1.00 × 2, 0.99, 0.97 × 2 and minority 0.08 × 2, 0.02 × 3; Mn1, majority 1.00, 0.99 × 2, 0.96 × 2 and minority 0.10, 0.08, 0.03, 0.02 × 2; V, majority 0.97, 0.36, 0.29, 0.26, 0.23 and minority 0.31, 0.28, 0.18 × 2, 0.12; W, majority 0.40, 0.39, 0.35, 0.34, 0.32 and minority 0.40, 0.39, 0.34, 0.33, 0.32.", "The electrons with a U may settle in several states, and this is the lowest that a search found in this cell. The orbitals with a U have less symmetry than the starting structure, and the atoms were free to follow."]}, "run_times": {"relaxation_and_ground_state": ["The learned potential PET-OMat, first guess at the structure, which DFT may not use (18 atoms): 8 s on 4 vCPUs (AMD EPYC).", "r²SCAN+U single point (18 atoms, 48 k-points, spin-polarised): 23 s on 4 vCPUs (AMD EPYC).", "r²SCAN+U search for the lowest filling of the orbitals, 3 runs (18 atoms, 18 k-points, spin-polarised, light settings): 1.9 to 5.6 min each on 4 vCPUs, summing to 10 min.", "r²SCAN+U search for the lowest filling of the orbitals (36 atoms, 12 k-points, spin-polarised, light settings): 19 s on 16 vCPUs (AMD EPYC).", "r²SCAN+U single point, 7 runs (18 atoms, 48 k-points, spin-polarised): 19 s to 2.2 min each on 4 vCPUs (AMD EPYC), summing to 5.8 min.", "r²SCAN+U single point, 58 runs (spin-polarised): from 8 s (18 atoms, 96 k-points, light settings) to 81 s (36 atoms, 112 k-points) on 16 vCPUs (AMD EPYC), summing to 33 min.", "r²SCAN+U relaxation, 12 runs (spin-polarised): from 23 s (18 atoms, 180 k-points, 2 steps) to 2.7 min (36 atoms, 54 k-points, 9 steps) on 16 vCPUs (AMD EPYC), summing to 11 min.", "r²SCAN+U single point with band energies, 3 runs (36 atoms, spin-polarised): from 21 s (16 k-points, bands at 12 k-points) to 2.3 min (90 k-points, bands at 113 k-points) on 16 vCPUs (AMD EPYC), summing to 4.2 min.", "r²SCAN+U+SOC single point with band energies (36 atoms, 16 k-points, bands at 12 k-points): 61 s on 16 vCPUs (AMD EPYC).", "Together these used 14 vCPU-hours."]}}